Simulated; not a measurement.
{"formula": "KPbYCl6", "space_group": "P-31c", "property": "orbital make-up of the electronic states", "method": {"name": "r²SCAN+rVV10, with Löwdin's projections of the states", "program": "our DFT code", "known_error": "In our tests on 61 crystals, our DFT code and VASP agreed within 0.05 eV on a centre and 1 point on a share nine times in ten, but another choice of orbitals often changes a share by 10 to 60% of itself, and typically moves a centre by 0.1 eV, or by 0.3 for an early metal's d and 0.7 for a metal's p."}, "notes": ["Our DFT code projects the states on free atoms' orbitals, made orthogonal by Löwdin's method, and our own script averages over energy, so counts and shares are approximate.", "A shell's centre is the mean energy of the middle 80% of its filled states, over all its element's atoms, and its marks are the means around their 10% and 90% points. Its count includes its share of the bonds, so a formally empty shell has one too.", "Energies are from the valence-band top, and states are counted down to −17 eV. A shell may have gaps between its marks, so its centre is a mean and needn't be a level. Weight in a distant band can pull a mark far out, and the centre too.", "The shares of the highest filled and the lowest empty state are means over any states that are degenerate with them. Those within 0.3 eV can differ, since a flatter band nearby can outweigh that state.", "The rest of the states lies in shells that aren't named, such as most elements' outer s, or in no orbital, as between the atoms. Most metals' empty p shells aren't projected on, so their neighbours' counts and shares take in part of that weight.", "The d shell of Y is wide enough to take in part of the neighbours' states, so its weight in the filled states can be too high.", "These states are calculated without spin–orbit coupling, which would split Pb 6p.", "The remaining notes are on the crystal's structure and ground state.", "The gap of a halide in r²SCAN+rVV10 is typically 25 to 35% too narrow, by our tests.", "With spin–orbit coupling a gap in r²SCAN+rVV10 is usually too narrow, so it needn't be nearer the real one than the gap without."], "values": {"filled_shells": {"K 3p": {"electrons_per_atom": 6.0, "centre_eV": -11.37, "lower_mark_eV": -11.4, "upper_mark_eV": -11.4}, "Pb 6s": {"electrons_per_atom": 2.0, "centre_eV": -5.46, "lower_mark_eV": -7.0, "upper_mark_eV": 0.0}, "Pb 6p": {"electrons_per_atom": 1.2, "centre_eV": null, "lower_mark_eV": null, "upper_mark_eV": -1.7}, "Y 4d": {"electrons_per_atom": 1.6, "centre_eV": null, "lower_mark_eV": null, "upper_mark_eV": -1.2}, "Cl 3p": {"electrons_per_atom": 5.5, "centre_eV": -1.54, "lower_mark_eV": -2.6, "upper_mark_eV": -0.6}}, "shares_within_0.3_eV_of_the_valence_band_top_percent": {"Cl 3p": 76, "Pb 6s": 20, "Y 4d": 3, "the rest": 1}, "shares_within_0.3_eV_of_the_conduction_band_bottom_percent": {"Pb 6p": 62, "Y 4d": 17, "Cl 3p": 10, "the rest": 12}, "shares_of_the_highest_filled_state_percent": {"Cl 3p": 77, "Pb 6s": 19, "Y 4d": 2, "the rest": 1}, "shares_of_the_lowest_empty_state_percent": {"Pb 6p": 69, "Cl 3p": 12, "the rest": 18}}, "structure": {"cell": {"a": 7.247, "c": 12.547}, "sites": [["K", "2b", 0, 0, 0], ["Pb", "2c", "1/3", "2/3", 0.25], ["Y", "2d", "2/3", "1/3", 0.25], ["Cl", "12i", 0.0256, 0.3758, 0.63]], "relaxed_in": "r²SCAN+rVV10", "starting_structure": "a calculated one from the Alexandria database"}, "ground_state": {"method": "r²SCAN+rVV10", "program": "our DFT code", "energy_above_hull_meV_per_atom": 44, "magnetic_order": "none"}, "notes_on_the_results": {"notes": ["Part of Pb 6p lies far down, among the s bands, which pull its lower mark down to −13.7 eV, and can pull its centre too, which comes out at −4.00 eV, so neither is given as a value.", "Part of Y 4d lies far down, among the s bands, which pull its lower mark down to −13.7 eV, and can pull its centre too, which comes out at −3.60 eV, so neither is given as a value.", "The highest energy at which K 3p holds most of the states is −11.35 eV, and the next band begins 4.90 eV above that."]}, "run_times": {"this_property": ["Our DFT code, r²SCAN+rVV10 single point with density of states (18 atoms, 48 k-points, 405-point k-mesh for the density of states): 33 s on 16 vCPUs (Intel Xeon)."]}}